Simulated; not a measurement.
{"formula": "Ba4Mn3ZrO12", "space_group": "R-3m", "property": "band gap", "method": {"name": "HSE06, without phonons or spin–orbit coupling", "program": "dft", "known_error": "In our tests on 44 magnetic insulators of 3d metals, HSE06 missed the measured gap, mostly an edge of absorption, by 0.7 eV on average, and was usually too wide."}, "notes": ["Whether the gap is direct is judged in the zone of the magnetic cell, which is twice as large as the crystal's primitive cell and folds its bands.", "Excitations within a partly filled d shell can absorb light far below this gap.", "The remaining notes are on the crystal's structure and ground state.", "r²SCAN+U can choose the wrong magnetic order, or give one to a crystal that really has none."], "values": {"band_gap_eV": 3.9, "gap_type": "direct", "least_direct_gap_eV": 3.9, "sizes_of_the_largest_moments_within_atomic_spheres_μB": {"Mn": 2.6}}, "structure": {"cell": {"a": 5.742, "c": 28.176}, "sites": [["Ba", "6c", 0, 0, 0.2147], ["Ba", "6c", 0, 0, 0.3705], ["Mn", "3a", 0, 0, 0], ["Mn", "6c", 0, 0, 0.0887], ["Zr", "3b", 0, 0, 0.5], ["O", "18h", 0.1466, 0.8534, 0.9569], ["O", "18h", 0.1606, 0.8394, 0.1245]], "relaxed_in": "r²SCAN+U (U = 1.7 eV on Mn)", "starting_structure": "a calculated one from the Open Quantum Materials Database"}, "ground_state": {"method": "r²SCAN+U", "program": "dft", "energy_above_hull_meV_per_atom": 0, "band_gap_eV": 2.76, "magnetic_order": "antiferromagnetic"}, "run_times": {"this_property": ["HSE06 single point with band energies (40 atoms, 16 k-points, bands at 3 k-points, spin-polarised): 97 s on 32 vCPUs (AMD EPYC)."]}}